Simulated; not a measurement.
{"formula": "U(P2S6)2", "space_group": "I4_1/a", "property": "surface energy and band edges", "of": {"face": "(1 0 0)", "termination": "PS, with S at 0.19 Å beneath it as cut"}, "method": {"name": "r²SCAN+rVV10 on a slab, with HSE06 for the band edges that are marked so", "program": "dft", "known_error": "Magnets with a gap are untested, and on ten faces of other crystals ionisation energies were on average 0.8 eV too low in r²SCAN and 0.4 eV off in HSE06, and up to 1.7 and 1.1 too low."}, "notes": ["The slab was started in the crystal's magnetic order, and no other was tried at the face.", "Its f electrons can settle in other orbitals than the crystal's, which isn't checked directly. In our tests that moved a metal's surface energy by about 0.1 J/m², and made an oxide's far too high.", "The moments are sizes, for each element's outermost atoms, however deep those lie. Each is within a sphere whose radius is about 0.4 of its atom's shortest bond, so a change in that bond at the face changes the value by that alone.", "The cut breaks 3.1 P–S (2.12 Å) bonds per nm², for the two new faces together.", "The slab's atoms weren't shaken in DFT, so any distortion that orders the orbitals at the face may have been missed. In our tests with a U on six faces whose ions have a choice of orbitals, shaking lowered two surface energies, by 12 and 23%.", "The slab is bare and stoichiometric. A learned potential (PET-OMat) chose its cut and starting positions, from which r²SCAN+rVV10 relaxed it, with its middle held. A reconstruction may have been missed.", "The remaining notes are on the crystal's structure and ground state.", "A partly filled 5f shell has several states in r²SCAN, and a calculation can end in one that is up to 0.1 eV per atom above the lowest, with another gap and another ranking of the magnetic orders.", "The ground state's moments on uranium are the spins alone, without the orbital moments that spin–orbit coupling brings. The real moments on uranium, and their order, may be quite different, or they may vanish.", "r²SCAN puts the filled 5f levels of uranium too high and the empty ones too low, so the real gap may be much wider than r²SCAN's.", "With spin–orbit coupling a gap in r²SCAN+rVV10 is usually too narrow, so it needn't be nearer the real one than the gap without.", "r²SCAN+rVV10 can choose the wrong magnetic order, or give one to a crystal that really has none."], "caution": "Some of these results are doubtful; see the notes after them.", "values": {"surface_energy_J_per_m2": 0.24, "ionisation_energy_eV": 6.02, "electron_affinity_eV": 5.2, "ionisation_energy_hse06_eV": 7.03, "electron_affinity_hse06_eV": 4.36, "gap_at_face_eV": 0.83, "tensile_surface_stress_averaged_over_directions_N_per_m": 0.2, "outer_atoms_move_out_from_slab_middle_A": {"S": -0.12, "P": -0.17}, "moment_within_spheres_of_topmost_atoms_μB": {"U": 1.89}, "their_moment_within_spheres_in_the_crystal_μB": {"U": 1.88}}, "structure": {"origin_choice": 2, "cell": {"a": 12.915, "c": 9.859}, "sites": [["U", "4a", 0, 0.25, 0.125], ["P", "16f", 0.0054, 0.0661, 0.3805], ["S", "16f", 0.0654, 0.4175, 0.5741], ["S", "16f", 0.082, 0.3687, 0.9029], ["S", "16f", 0.0955, 0.4305, 0.2272]], "relaxed_in": "r²SCAN+rVV10", "starting_structure": "a calculated one from the Materials Project", "slab": {"atoms": 102, "thickness_A": 19.4, "surface_cell": {"a": 9.86, "b": 12.89, "gamma": 90.0}}}, "ground_state": {"method": "r²SCAN+rVV10", "program": "dft", "energy_above_hull_meV_per_atom": 0, "magnetic_order": "ferromagnetic", "kind_of_order_is_decided_in_this_method": false}, "notes_on_the_results": {"notes": ["Relaxing moves S atoms by up to 1.1 Å, so the values are of a face that has rearranged, and may no longer end as it was cut.", "The final run leaves forces of up to 0.30 eV/Å, so the slab isn't fully relaxed.", "The values leave out spin–orbit coupling, which takes the crystal's gap from 0.83 to 0.64 eV, and can move both band edges.", "The remaining notes are on the crystal's structure and ground state.", "The magnetic order is undecided, since the lowest states are too close to rank with confidence.", "A distortion to a lower symmetry strains the crystal by up to 0.3% and shifts atoms by up to 0.02 Å, which is averaged out in the structure that is given."]}, "run_times": {"this_property": ["The learned potential PET-OMat, first guess at the structure, which DFT may not use (34 atoms): 9 s on 4 vCPUs (AMD EPYC).", "The learned potential PET-OMat, screening and relaxations of candidate slabs, 4 runs: from 1.8 min (at most 96 atoms, 1 face) to 10 min (at most 200 atoms, 12 faces) on 16 vCPUs, summing to 18 min.", "r²SCAN+rVV10 relaxation in a fixed cell, 6 runs (spin-polarised, cell with vacuum): from 2.9 min (68 atoms, 6 k-points, 7 steps) to 8.4 min (102 atoms, 9 k-points, 8 steps) on 16 vCPUs (AMD EPYC), summing to 33 min.", "r²SCAN+rVV10 single point, 12 runs (spin-polarised): from 19 s (34 atoms, 36 k-points) to 4.9 min (102 atoms, 9 k-points, cell with vacuum) on 16 vCPUs (AMD EPYC), summing to 20 min.", "r²SCAN+rVV10 single point with band energies, 5 runs (spin-polarised): from 18 s (34 atoms, 3×3×3 k-mesh, bands at 1 k-point) to 7.1 min (102 atoms, 9 k-points, bands at 14 k-points, cell with vacuum) on 16 vCPUs (AMD EPYC), summing to 17 min.", "HSE06 single point with band energies, 2 runs (34 atoms, 16 k-points, bands at 2 k-points, spin-polarised): 12 to 16 min each on 32 vCPUs (AMD EPYC).", "PBEsol+U single point, 2 runs (34 atoms, 9 k-points, spin-polarised): 38 to 89 s each on 4 vCPUs (AMD EPYC).", "PBEsol+U search for the lowest filling of the orbitals (34 atoms, 9 k-points, spin-polarised, light settings): 5.6 min on 4 vCPUs (AMD EPYC).", "HSE06 single point, 3 runs (68 atoms, 4 k-points, spin-polarised, cell with vacuum): 3.0 to 4.0 h each on 32 vCPUs (AMD EPYC), summing to 11 h.", "Together these used 385 vCPU-hours.", "These runs were for 3 cuts of its faces together."]}}